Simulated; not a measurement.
{"formula": "LaSi2", "space_group": "I4_1/amd", "property": "relaxed structure and ground state", "method": {"name": "r²SCAN+D3", "program": "dft", "in_general": "The crystal is relaxed with density functional theory in a plane-wave PAW code, using r²SCAN+D3, with spin. That is r²SCAN, a meta-GGA functional, with the D3(BJ) correction for dispersion forces. DFT starts from a learned potential's guess (PET-MAD or PET-OMat) where that lies near the starting structure, and from the starting structure too where the guess goes far. A few collinear magnetic orders are tried wherever a moment survives, and the relaxation keeps the starting symmetry unless such an order lowers it. All this is at 0 K, for perfectly ordered crystals, without zero-point energy, spin–orbit coupling or a Hubbard U. D3 adds an attraction between pairs of atoms, whose strength goes by their elements and their numbers of neighbours. It is used with Becke–Johnson damping and without its three-body term. D4 has one, but its pair terms differ too, since they depend on charges and have other fitted numbers. In the binding between layers, chains or molecules, that difference outweighed the triples in about half of 38 crystals that we compared. For some elements the pairs' strength can change abruptly with the number of neighbours, which put steps of up to 75 meV per atom in the energies of their measured crystals as we scaled the cells. Such steps turned up with Cr, Mn, Fe, Co, Ni, Ge, Mo, Tc, Ru, Pd, In, Sn, W, Re, Tl and Pb, though seldom with some of them."}, "values": {"volume_Å3_per_atom": 21.46, "density_g_per_cm3": 5.03, "formation_energy_eV_per_atom": -0.735, "band_gap_eV": 0.0, "magnetic_order": "none"}, "structure": {"origin_choice": 2, "cell": {"a": 4.346, "c": 13.633}, "sites": [["La", "4a", 0, 0.75, 0.125], ["Si", "8e", 0, 0.25, 0.2898]], "relaxed_in": "r²SCAN+D3", "starting_structure": "a calculated one from the Materials Project", "before_relaxation": {"space_group": "I4_1/amd", "origin_choice": 2, "cell": {"a": 4.388, "c": 13.61}, "sites": [["La", "4a", 0, 0.75, 0.125], ["Si", "8e", 0, 0.25, 0.2892]]}}, "notes_on_the_results": {"notes": ["Relaxed LaSi₂: space group I4_1/amd, 6 atoms in the primitive cell, 21.46 Å³ per atom, 5.03 g/cm³", "Neighbours: La has 12 Si (4 at 3.13 and 8 at 3.29 Å). Si has 3 Si (1 at 2.32 and 2 at 2.43 Å) and 6 La (2 at 3.13 and 4 at 3.29 Å).", "Formation energy: −0.735 eV per atom, from double hcp La (space group P6_3/mmc) and Si (space group Fd-3m).", "Magnetism: no moments. No lower state came from starting with parallel spins.", "Band gap (r²SCAN+D3): none, so it is a metal. The density of states at the Fermi level, averaged over about 0.1 eV, is 0.45 per eV per atom."]}, "run_times": {"this_calculation": ["r²SCAN+D3 single point, 5 runs (6 atoms): from 3 s (243 k-points, light settings) to 11 s (64 k-points, spin-polarised) on 4 vCPUs, summing to 30 s.", "r²SCAN+D3 relaxation (6 atoms, 288 k-points, 8 steps): 21 s on 4 vCPUs (Intel Xeon).", "r²SCAN+D3 relaxation (6 atoms, 800 k-points, 5 steps): 9 s on 16 vCPUs (Intel Xeon).", "r²SCAN+D3 single point with band energies (6 atoms, 400 k-points, bands at 172 k-points): 21 s on 4 vCPUs (Intel Xeon).", "s-dftd3, D3 dispersion energies at several volumes (6 atoms): 1 s on 4 vCPUs (AMD EPYC).", "Together these used 7.3 vCPU-minutes."]}}